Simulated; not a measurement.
{"formula": "SrTaGe3", "space_group": "P6_3/mmc", "property": "electric field gradients and quadrupole couplings", "method": {"name": "r²SCAN", "program": "dft", "known_error": "In our tests on 74 crystals, 83 quadrupole couplings of various elements lay typically 10% from the measured ones, and within 25% four times in five, though small ones can be far off."}, "notes": ["The gradients are for atoms at rest. Vzz is the tensor's principal value of largest size. A coupling is the size of eQVzz/h, for the isotope's tabulated quadrupole moment Q (Stone, IAEA, INDC(NDS)-0833, 2021).", "Spin–orbit coupling is left out, which can move the gradients at and beside Ta. In our tests it moved some heavy elements' by next to nothing, and Bi's in Bi₂Se₃ by over half."], "caution": "Some of these results are doubtful; see the notes after them.", "structure": {"cell": {"a": 6.381, "c": 5.974}, "sites": [["Sr", "2c", "1/3", "2/3", 0.25], ["Ta", "2a", 0, 0, 0], ["Ge", "6h", 0.801, 0.602, 0.25]], "relaxed_in": "r²SCAN", "starting_structure": "a calculated one from the Alexandria database"}, "values": {"sites": {"Sr": {"Vzz_1e21_V_per_m2": 1.08, "asymmetry": 0.0, "isotope": "87Sr", "quadrupole_coupling_size_MHz": 7.99, "highest_NQR_line_MHz": 1.33}, "Ta": {"Vzz_1e21_V_per_m2": -18.1, "asymmetry": 0.0, "isotope": "181Ta", "quadrupole_coupling_size_MHz": 1384, "highest_NQR_line_MHz": 297}, "Ge": {"Vzz_1e21_V_per_m2": 4.78, "asymmetry": 0.67, "Vzz_axis": "at right angles to c", "isotope": "73Ge", "quadrupole_coupling_size_MHz": 22.6, "highest_NQR_line_MHz": 3.63}}}, "ground_state": {"method": "r²SCAN", "program": "dft", "energy_above_hull_meV_per_atom": 46, "magnetic_order": "none"}, "notes_on_the_results": {"notes": ["By Löwdin's projections, Ge's p orbital along the axis of Vzz holds 0.91 electrons, and the two across it 0.97 each on average. These counts move charge from anions to cations, so they compare only between sites with like neighbours, and to about 0.03 electron. In our tests an imbalance of under 0.2 electron followed the gradient poorly.", "At Sr and Ta, a coarser mesh of k-points may change the gradient by up to a quarter, or by 0.04 × 10²¹ V/m² where it is small."]}, "run_times": {"this_property": ["r²SCAN single point with electric field gradients (10 atoms, 2,366 k-points): 15 s on 16 vCPUs (AMD EPYC).", "r²SCAN single point with electric field gradients (10 atoms, 1,100 k-points): 24 s on 4 vCPUs (AMD EPYC).", "r²SCAN single point (10 atoms, 576 k-points): 22 s on 4 vCPUs (AMD EPYC).", "Together these used 7.1 vCPU-minutes."]}}